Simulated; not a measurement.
{"formula": "Sc2Cu3Ga4", "space_group": "Cmce", "property": "orbital make-up of the electronic states", "method": {"name": "r²SCAN, with Löwdin's projections of the states", "program": "our DFT code", "known_error": "In our tests on 61 crystals, our DFT code and VASP agreed within 0.05 eV on a centre and 1 point on a share nine times in ten, but another choice of orbitals often changes a share by 10 to 60% of itself, and typically moves a centre by 0.1 eV, or by 0.3 for an early metal's d and 0.7 for a metal's p."}, "notes": ["Our DFT code projects the states on free atoms' orbitals, made orthogonal by Löwdin's method, and our own script averages over energy, so counts and shares are approximate.", "A shell's centre is the mean energy of the middle 80% of its filled states, over all its element's atoms, and its marks are the means around their 10% and 90% points. Its count includes its share of the bonds, so a formally empty shell has one too.", "Energies are from the Fermi level, and states are counted down to −12 eV, or −17 for Sc 3d, Ga 4s and Ga 4p. A shell may have gaps between its marks, so its centre is a mean and needn't be a level. Weight in a distant band can pull a mark far out, and the centre too.", "Densities of states are of both spins, and are converged to about 5%, except beside narrow peaks and in dips. Those at the Fermi level are averaged over about 0.1 eV, so beside a steep edge they take in its tail.", "The rest of the states lies in shells that aren't named, such as most elements' outer s, or in no orbital, as between the atoms. Most metals' empty p shells aren't projected on, so their neighbours' counts and shares take in part of that weight.", "The d shell of Sc is wide enough to take in part of the neighbours' states, so its weight in the filled states and at the Fermi level can be too high."], "structure": {"cell": {"a": 5.375, "b": 14.434, "c": 7.209}, "sites": [["Sc", "8f", 0, 0.1053, 0.4008], ["Cu", "4a", 0, 0, 0], ["Cu", "8e", 0.25, 0.2634, 0.25], ["Ga", "8e", 0.25, 0.4355, 0.25], ["Ga", "8f", 0, 0.1762, 0.0177]], "relaxed_in": "r²SCAN", "starting_structure": "a calculated one from the Alexandria database"}, "values": {"filled_shells": {"Sc 3d": {"electrons_per_atom": 1.9, "centre_eV": -1.78, "lower_mark_eV": -5.8, "upper_mark_eV": -0.2}, "Cu 3d": {"electrons_per_atom": 9.7, "centre_eV": -3.58, "lower_mark_eV": -4.4, "upper_mark_eV": -2.6}, "Ga 4s": {"electrons_per_atom": 1.2, "centre_eV": -6.69, "lower_mark_eV": -9.8, "upper_mark_eV": -2.0}, "Ga 4p": {"electrons_per_atom": 2.6, "centre_eV": -3.28, "lower_mark_eV": -7.7, "upper_mark_eV": -0.6}}, "states_at_the_fermi_level_per_eV_per_atom": 0.54, "mean_states_per_eV_per_atom_in_ranges_from_the_fermi_level": {"−1.5 to 0 eV": 0.49, "−0.3 to 0 eV": 0.51, "0 to 0.3 eV": 0.51, "0 to 1.5 eV": 0.39}, "shares_at_the_fermi_level_percent": {"Sc 3d": 49, "Ga 4p": 31, "Cu 3d": 8, "Ga 4s": 4, "the rest": 8}, "states_at_the_fermi_level_per_eV_per_atom_of_its_element": {"Sc 3d": 1.19, "Cu 3d": 0.13, "Ga 4s": 0.045, "Ga 4p": 0.38}}, "ground_state": {"method": "r²SCAN", "program": "our DFT code", "energy_above_hull_meV_per_atom": 41, "magnetic_order": "none"}, "notes_on_the_results": {"notes": ["Within 1.5 eV of the Fermi level the density of states, per eV and atom and averaged over about 0.1 eV, is highest (0.54) at −0.05 eV. Within 1.5 eV of the Fermi level it is lowest (0.23) at +1.35 eV."]}, "run_times": {"this_property": ["Our DFT code, r²SCAN single point with density of states (18 atoms, 245 k-points, 1,521-point k-mesh for the density of states): 2.1 min on 16 vCPUs (Intel Xeon)."]}}